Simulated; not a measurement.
{"series": "Ti on Zn in Zn₂SnO₄", "what_changes": "the dopant's concentration, and with it the shape of its ordered array", "about": "These values are gathered from the members' own records, and the series may have further members that aren't given here. A pair of members is compared in the methods that have both. The methods disagree on it if two put it in opposite orders, each by more than any stated margin, and it's otherwise too close to tell if one is within that margin. Signs are counted likewise. A percentage is null where the mean size is within the margin. Agreement between methods doesn't show that they're right.", "quantities": [{"quantity": "free electrons for each dopant, with holes negative", "methods_and_checks": ["Plane-wave PAW calculations in VASP 6.6.1 (our patched build) of ordered supercells with the undoped lattice, on r²SCAN's structures (with rVV10 in a layered host), with no spin–orbit coupling. Our own script unfolds their bands onto the host's."], "members": [{"member": "3.12% of the Zn sites (7.7×10²⁰ cm⁻³)", "note": "It takes the site Zn 4a, beside 6 O. In r²SCAN, TASK and LAK it has a moment.", "r²SCAN": 1.0, "LAK": 1.0}, {"member": "6.25% of the Zn sites (1.5×10²¹ cm⁻³)", "note": "It takes the site Zn 4a, beside 6 O. In HSE06, r²SCAN, TASK and LAK it has a moment. In HSE06, r²SCAN, TASK and LAK its effect on the Fermi level is uncertain. In TASK it mixes so much with the band that its mass is rough.", "HSE06": 1.0, "r²SCAN": 1.0, "LAK": 1.0}, {"member": "12.5% of the Zn sites (3.1×10²¹ cm⁻³)", "note": "It takes the site Zn 4a, beside 6 O. In HSE06, r²SCAN, TASK and LAK it has a moment. In TASK and LAK its own states pin the Fermi level, so its carriers are a rough estimate, which is very sensitive to its bonds and the k-mesh. In HSE06, r²SCAN, TASK and LAK its effect on the Fermi level is uncertain. In HSE06, r²SCAN, TASK and LAK a band edge isn't well defined. In r²SCAN it mixes so much with the band that its mass is rough.", "HSE06": 1.0, "r²SCAN": 1.0, "LAK": 0.85}]}, {"quantity": "the change in the gap between the host's band edges, at the undoped lattice, in eV", "methods_and_checks": ["Plane-wave PAW calculations in VASP 6.6.1 (our patched build) of ordered supercells with the undoped lattice, on r²SCAN's structures (with rVV10 in a layered host), with no spin–orbit coupling. Our own script unfolds their bands onto the host's. None of these functionals has the carriers' dynamical screening, which narrows a real doped crystal's gap, and only the hybrid has part of their exchange. The gap's narrowing by carriers missed our check: for Si in β-Ga₂O₃ and Zn in GaAs, HSE06 gave only about 12% of that inferred from measurements, and the meta-GGAs about 5%. It missed our check on the differences between one host's dopants. The array's shape matters. For 147 dopants in two shapes of cell, scaled to one concentration, r²SCAN's change of gap differed by a median of 0.012 eV (28% of it), and for one in ten by over 0.04 eV, or more than its own size. The edges are the host's own, at 0.56 of the way from Γ to Z and at Γ, and each is the mean of any states that the dopant splits, at one k-point of the cell. Its own states, a split-off one or another valley may lie further into the gap."], "members": [{"member": "3.12% of the Zn sites (7.7×10²⁰ cm⁻³)", "note": "It takes the site Zn 4a, beside 6 O. In r²SCAN, TASK and LAK it has a moment.", "r²SCAN": 0.014, "TASK": -0.016, "LAK": 0.019}, {"member": "6.25% of the Zn sites (1.5×10²¹ cm⁻³)", "note": "It takes the site Zn 4a, beside 6 O. In HSE06, r²SCAN, TASK and LAK it has a moment. In HSE06, r²SCAN, TASK and LAK its effect on the Fermi level is uncertain. In TASK it mixes so much with the band that its mass is rough.", "HSE06": -0.057, "r²SCAN": 0.086, "TASK": 0.047, "LAK": 0.092}, {"member": "12.5% of the Zn sites (3.1×10²¹ cm⁻³)", "note": "It takes the site Zn 4a, beside 6 O. In HSE06, r²SCAN, TASK and LAK it has a moment. In TASK and LAK its own states pin the Fermi level, so its carriers are a rough estimate, which is very sensitive to its bonds and the k-mesh. In HSE06, r²SCAN, TASK and LAK its effect on the Fermi level is uncertain. In HSE06, r²SCAN, TASK and LAK a band edge isn't well defined. In r²SCAN it mixes so much with the band that its mass is rough."}], "agreement": {"margin": 0.01, "all methods": {"on_each_member's_sign": {"agree": 0, "disagree": 2}, "on_each_pair's_order": {"agree": 1, "disagree": 0}}, "TASK against r²SCAN": {"on_each_member's_sign": {"agree": 1, "disagree": 1}, "on_each_pair's_order": {"agree": 1, "disagree": 0}, "mean_difference": -0.0345, "mean_absolute_difference_as_percent_of_the_mean_size": 69.0, "mean_absolute_difference_in_changes_between_members_as_percent_of_their_mean_size": 12.5}, "LAK against r²SCAN": {"on_each_member's_sign": {"agree": 2, "disagree": 0}, "on_each_pair's_order": {"agree": 1, "disagree": 0}, "mean_difference": 0.0055, "mean_absolute_difference_as_percent_of_the_mean_size": 11.0, "mean_absolute_difference_in_changes_between_members_as_percent_of_their_mean_size": 1.4}}}, {"quantity": "the change in the gap once the lattice is free, in eV", "methods_and_checks": ["Plane-wave PAW calculations in VASP 6.6.1 (our patched build) of ordered supercells with the undoped lattice, on r²SCAN's structures (with rVV10 in a layered host), with no spin–orbit coupling. Our own script unfolds their bands onto the host's. None of these functionals has the carriers' dynamical screening, which narrows a real doped crystal's gap, and only the hybrid has part of their exchange. The gap's narrowing by carriers missed our check: for Si in β-Ga₂O₃ and Zn in GaAs, HSE06 gave only about 12% of that inferred from measurements, and the meta-GGAs about 5%. It missed our check on the differences between one host's dopants. The array's shape matters. For 147 dopants in two shapes of cell, scaled to one concentration, r²SCAN's change of gap differed by a median of 0.012 eV (28% of it), and for one in ten by over 0.04 eV, or more than its own size. The edges are the host's own, at 0.56 of the way from Γ to Z and at Γ, and each is the mean of any states that the dopant splits, at one k-point of the cell. Its own states, a split-off one or another valley may lie further into the gap. To that is added the undoped host's change of gap, in r²SCAN, under the strain that would free the doped cell."], "members": [{"member": "3.12% of the Zn sites (7.7×10²⁰ cm⁻³)", "note": "It takes the site Zn 4a, beside 6 O. In r²SCAN, TASK and LAK it has a moment.", "r²SCAN": -0.005, "TASK": -0.036, "LAK": -0.001}, {"member": "6.25% of the Zn sites (1.5×10²¹ cm⁻³)", "note": "It takes the site Zn 4a, beside 6 O. In HSE06, r²SCAN, TASK and LAK it has a moment. In HSE06, r²SCAN, TASK and LAK its effect on the Fermi level is uncertain. In TASK it mixes so much with the band that its mass is rough.", "HSE06": -0.096, "r²SCAN": 0.047, "TASK": 0.008, "LAK": 0.053}, {"member": "12.5% of the Zn sites (3.1×10²¹ cm⁻³)", "note": "It takes the site Zn 4a, beside 6 O. In HSE06, r²SCAN, TASK and LAK it has a moment. In TASK and LAK its own states pin the Fermi level, so its carriers are a rough estimate, which is very sensitive to its bonds and the k-mesh. In HSE06, r²SCAN, TASK and LAK its effect on the Fermi level is uncertain. In HSE06, r²SCAN, TASK and LAK a band edge isn't well defined. In r²SCAN it mixes so much with the band that its mass is rough."}], "agreement": {"margin": 0.01, "all methods": {"on_each_member's_sign": {"agree": 0, "disagree": 1, "too_close_to_tell": 1}, "on_each_pair's_order": {"agree": 1, "disagree": 0}}, "TASK against r²SCAN": {"on_each_member's_sign": {"agree": 0, "disagree": 0, "too_close_to_tell": 2}, "on_each_pair's_order": {"agree": 1, "disagree": 0}, "mean_difference": -0.035, "mean_absolute_difference_as_percent_of_the_mean_size": 134.6, "mean_absolute_difference_in_changes_between_members_as_percent_of_their_mean_size": 15.4}, "LAK against r²SCAN": {"on_each_member's_sign": {"agree": 1, "disagree": 0, "too_close_to_tell": 1}, "on_each_pair's_order": {"agree": 1, "disagree": 0}, "mean_difference": 0.005, "mean_absolute_difference_as_percent_of_the_mean_size": 19.2, "mean_absolute_difference_in_changes_between_members_as_percent_of_their_mean_size": 3.8}}}, {"quantity": "the Fermi level's depth into the conduction band, in eV", "methods_and_checks": ["Plane-wave PAW calculations in VASP 6.6.1 (our patched build) of ordered supercells with the undoped lattice, on r²SCAN's structures (with rVV10 in a layered host), with no spin–orbit coupling. Our own script unfolds their bands onto the host's. The rise of the absorption edge, or of the Fermi level over the valence edge, missed our check: for 10 donors in oxides and GaN, HSE06's was always above the measured one, by a median of 0.24 eV, or 82%, and the meta-GGAs' by 0.23 to 0.29 eV. It had the right order in 39 of the 41 pairs of one lab's samples that differ by over 0.05 eV. Between two shapes of cell, for 120 donors and acceptors in r²SCAN, the dopant's effect on the Fermi level differed by a median of 0.006 eV (2% of its depth), and for one in ten by over 0.04 eV (9%). Its effect on the mass differed by under 4% of the mass for nine in ten."], "members": [{"member": "3.12% of the Zn sites (7.7×10²⁰ cm⁻³)", "note": "It takes the site Zn 4a, beside 6 O. In r²SCAN, TASK and LAK it has a moment.", "r²SCAN": 0.96, "TASK": 0.887, "LAK": 0.935}, {"member": "6.25% of the Zn sites (1.5×10²¹ cm⁻³)", "note": "It takes the site Zn 4a, beside 6 O. In HSE06, r²SCAN, TASK and LAK it has a moment. In HSE06, r²SCAN, TASK and LAK its effect on the Fermi level is uncertain. In TASK it mixes so much with the band that its mass is rough.", "HSE06": 1.388, "r²SCAN": 1.351, "TASK": 1.252, "LAK": 1.327}, {"member": "12.5% of the Zn sites (3.1×10²¹ cm⁻³)", "note": "It takes the site Zn 4a, beside 6 O. In HSE06, r²SCAN, TASK and LAK it has a moment. In TASK and LAK its own states pin the Fermi level, so its carriers are a rough estimate, which is very sensitive to its bonds and the k-mesh. In HSE06, r²SCAN, TASK and LAK its effect on the Fermi level is uncertain. In HSE06, r²SCAN, TASK and LAK a band edge isn't well defined. In r²SCAN it mixes so much with the band that its mass is rough.", "HSE06": 1.899, "r²SCAN": 1.774, "TASK": 1.521, "LAK": 1.761}], "agreement": {"margin": 0.03, "all methods": {"on_each_member's_sign": {"agree": 3, "disagree": 0}, "on_each_pair's_order": {"agree": 3, "disagree": 0}}, "TASK against r²SCAN": {"on_each_member's_sign": {"agree": 3, "disagree": 0}, "on_each_pair's_order": {"agree": 3, "disagree": 0}, "mean_difference": -0.142, "mean_absolute_difference_as_percent_of_the_mean_size": 10.4, "mean_absolute_difference_in_changes_between_members_as_percent_of_their_mean_size": 22.1}, "LAK against r²SCAN": {"on_each_member's_sign": {"agree": 3, "disagree": 0}, "on_each_pair's_order": {"agree": 3, "disagree": 0}, "mean_difference": -0.0207, "mean_absolute_difference_as_percent_of_the_mean_size": 1.5, "mean_absolute_difference_in_changes_between_members_as_percent_of_their_mean_size": 1.5}, "HSE06 against r²SCAN": {"on_each_member's_sign": {"agree": 2, "disagree": 0}, "on_each_pair's_order": {"agree": 1, "disagree": 0}, "mean_difference": 0.081, "mean_absolute_difference_as_percent_of_the_mean_size": 5.2, "mean_absolute_difference_in_changes_between_members_as_percent_of_their_mean_size": 20.8}}}, {"quantity": "the electrons' optical mass, in free electron masses", "methods_and_checks": ["Plane-wave PAW calculations in VASP 6.6.1 (our patched build) of ordered supercells with the undoped lattice, on r²SCAN's structures (with rVV10 in a layered host), with no spin–orbit coupling. Our own script unfolds their bands onto the host's. The masses missed our check against measured plasma energies: for 10 pairs of host and dopant, HSE06's median error was 32%, and the meta-GGAs' 19 to 34%. In HSE06, Mo in In₂O₃ got no mass, and counts as a miss. P in Ge was within 1%, Sn in In₂O₃ about 10% too light, C in GaAs 45% too heavy, and Nb in SrTiO₃ 65% too light. Two labs' masses for Al in ZnO themselves differ by a factor of 1.8. Between two shapes of cell, for 120 donors and acceptors in r²SCAN, the dopant's effect on the Fermi level differed by a median of 0.006 eV (2% of its depth), and for one in ten by over 0.04 eV (9%). Its effect on the mass differed by under 4% of the mass for nine in ten."], "members": [{"member": "3.12% of the Zn sites (7.7×10²⁰ cm⁻³)", "note": "It takes the site Zn 4a, beside 6 O. In r²SCAN, TASK and LAK it has a moment.", "r²SCAN": 0.417, "TASK": 0.427, "LAK": 0.41}, {"member": "6.25% of the Zn sites (1.5×10²¹ cm⁻³)", "note": "It takes the site Zn 4a, beside 6 O. In HSE06, r²SCAN, TASK and LAK it has a moment. In HSE06, r²SCAN, TASK and LAK its effect on the Fermi level is uncertain. In TASK it mixes so much with the band that its mass is rough.", "HSE06": 0.453, "r²SCAN": 0.497, "TASK": 0.556, "LAK": 0.487}, {"member": "12.5% of the Zn sites (3.1×10²¹ cm⁻³)", "note": "It takes the site Zn 4a, beside 6 O. In HSE06, r²SCAN, TASK and LAK it has a moment. In TASK and LAK its own states pin the Fermi level, so its carriers are a rough estimate, which is very sensitive to its bonds and the k-mesh. In HSE06, r²SCAN, TASK and LAK its effect on the Fermi level is uncertain. In HSE06, r²SCAN, TASK and LAK a band edge isn't well defined. In r²SCAN it mixes so much with the band that its mass is rough.", "HSE06": 0.592, "r²SCAN": 0.699}], "agreement": {"margin": 0.05, "all methods": {"on_each_member's_sign": {"agree": 3, "disagree": 0}, "on_each_pair's_order": {"agree": 2, "disagree": 0}}, "TASK against r²SCAN": {"on_each_member's_sign": {"agree": 2, "disagree": 0}, "on_each_pair's_order": {"agree": 1, "disagree": 0}, "mean_difference": 0.0345, "mean_absolute_difference_as_percent_of_the_mean_size": 7.5, "mean_absolute_difference_in_changes_between_members_as_percent_of_their_mean_size": 61.3}, "LAK against r²SCAN": {"on_each_member's_sign": {"agree": 2, "disagree": 0}, "on_each_pair's_order": {"agree": 1, "disagree": 0}, "mean_difference": -0.0085, "mean_absolute_difference_as_percent_of_the_mean_size": 1.9, "mean_absolute_difference_in_changes_between_members_as_percent_of_their_mean_size": 3.8}, "HSE06 against r²SCAN": {"on_each_member's_sign": {"agree": 2, "disagree": 0}, "on_each_pair's_order": {"agree": 1, "disagree": 0}, "mean_difference": -0.0755, "mean_absolute_difference_as_percent_of_the_mean_size": 12.6, "mean_absolute_difference_in_changes_between_members_as_percent_of_their_mean_size": 31.2}}}, {"quantity": "the electrons' optical mass over that of the undoped host's rigid bands with as many, less one, in %", "methods_and_checks": ["Plane-wave PAW calculations in VASP 6.6.1 (our patched build) of ordered supercells with the undoped lattice, on r²SCAN's structures (with rVV10 in a layered host), with no spin–orbit coupling. Our own script unfolds their bands onto the host's. Between two shapes of cell, for 120 donors and acceptors in r²SCAN, the dopant's effect on the Fermi level differed by a median of 0.006 eV (2% of its depth), and for one in ten by over 0.04 eV (9%). Its effect on the mass differed by under 4% of the mass for nine in ten."], "members": [{"member": "3.12% of the Zn sites (7.7×10²⁰ cm⁻³)", "note": "It takes the site Zn 4a, beside 6 O. In r²SCAN, TASK and LAK it has a moment.", "r²SCAN": 5.0, "TASK": 3.0, "LAK": 3.0}, {"member": "6.25% of the Zn sites (1.5×10²¹ cm⁻³)", "note": "It takes the site Zn 4a, beside 6 O. In HSE06, r²SCAN, TASK and LAK it has a moment. In HSE06, r²SCAN, TASK and LAK its effect on the Fermi level is uncertain. In TASK it mixes so much with the band that its mass is rough.", "HSE06": 0.0, "r²SCAN": 6.0, "TASK": 15.0, "LAK": 5.0}, {"member": "12.5% of the Zn sites (3.1×10²¹ cm⁻³)", "note": "It takes the site Zn 4a, beside 6 O. In HSE06, r²SCAN, TASK and LAK it has a moment. In TASK and LAK its own states pin the Fermi level, so its carriers are a rough estimate, which is very sensitive to its bonds and the k-mesh. In HSE06, r²SCAN, TASK and LAK its effect on the Fermi level is uncertain. In HSE06, r²SCAN, TASK and LAK a band edge isn't well defined. In r²SCAN it mixes so much with the band that its mass is rough.", "HSE06": 6.0, "r²SCAN": 20.0}], "agreement": {"margin": 8.0, "all methods": {"on_each_member's_sign": {"agree": 0, "disagree": 0, "too_close_to_tell": 3}, "on_each_pair's_order": {"agree": 0, "disagree": 0, "too_close_to_tell": 2}}, "TASK against r²SCAN": {"on_each_member's_sign": {"agree": 0, "disagree": 0, "too_close_to_tell": 2}, "on_each_pair's_order": {"agree": 0, "disagree": 0, "too_close_to_tell": 1}, "mean_difference": 3.5, "mean_absolute_difference_as_percent_of_the_mean_size": null, "mean_absolute_difference_in_changes_between_members_as_percent_of_their_mean_size": null}, "LAK against r²SCAN": {"on_each_member's_sign": {"agree": 0, "disagree": 0, "too_close_to_tell": 2}, "on_each_pair's_order": {"agree": 0, "disagree": 0, "too_close_to_tell": 1}, "mean_difference": -1.5, "mean_absolute_difference_as_percent_of_the_mean_size": null, "mean_absolute_difference_in_changes_between_members_as_percent_of_their_mean_size": null}, "HSE06 against r²SCAN": {"on_each_member's_sign": {"agree": 0, "disagree": 0, "too_close_to_tell": 2}, "on_each_pair's_order": {"agree": 0, "disagree": 0, "too_close_to_tell": 1}, "mean_difference": -10.0, "mean_absolute_difference_as_percent_of_the_mean_size": 76.9, "mean_absolute_difference_in_changes_between_members_as_percent_of_their_mean_size": 57.1}}}, {"quantity": "the rise of the vertical absorption edge with electrons, at the undoped lattice, in eV", "methods_and_checks": ["Plane-wave PAW calculations in VASP 6.6.1 (our patched build) of ordered supercells with the undoped lattice, on r²SCAN's structures (with rVV10 in a layered host), with no spin–orbit coupling. Our own script unfolds their bands onto the host's. None of these functionals has the carriers' dynamical screening, which narrows a real doped crystal's gap, and only the hybrid has part of their exchange. The rise of the absorption edge, or of the Fermi level over the valence edge, missed our check: for 10 donors in oxides and GaN, HSE06's was always above the measured one, by a median of 0.24 eV, or 82%, and the meta-GGAs' by 0.23 to 0.29 eV. It had the right order in 39 of the 41 pairs of one lab's samples that differ by over 0.05 eV."], "members": [{"member": "3.12% of the Zn sites (7.7×10²⁰ cm⁻³)", "note": "It takes the site Zn 4a, beside 6 O. In r²SCAN, TASK and LAK it has a moment.", "r²SCAN": 0.967, "TASK": 0.861, "LAK": 0.947}, {"member": "6.25% of the Zn sites (1.5×10²¹ cm⁻³)", "note": "It takes the site Zn 4a, beside 6 O. In HSE06, r²SCAN, TASK and LAK it has a moment. In HSE06, r²SCAN, TASK and LAK its effect on the Fermi level is uncertain. In TASK it mixes so much with the band that its mass is rough.", "HSE06": 1.329, "r²SCAN": 1.43, "TASK": 1.29, "LAK": 1.412}, {"member": "12.5% of the Zn sites (3.1×10²¹ cm⁻³)", "note": "It takes the site Zn 4a, beside 6 O. In HSE06, r²SCAN, TASK and LAK it has a moment. In TASK and LAK its own states pin the Fermi level, so its carriers are a rough estimate, which is very sensitive to its bonds and the k-mesh. In HSE06, r²SCAN, TASK and LAK its effect on the Fermi level is uncertain. In HSE06, r²SCAN, TASK and LAK a band edge isn't well defined. In r²SCAN it mixes so much with the band that its mass is rough."}], "agreement": {"margin": 0.03, "all methods": {"on_each_member's_sign": {"agree": 2, "disagree": 0}, "on_each_pair's_order": {"agree": 1, "disagree": 0}}, "TASK against r²SCAN": {"on_each_member's_sign": {"agree": 2, "disagree": 0}, "on_each_pair's_order": {"agree": 1, "disagree": 0}, "mean_difference": -0.123, "mean_absolute_difference_as_percent_of_the_mean_size": 10.3, "mean_absolute_difference_in_changes_between_members_as_percent_of_their_mean_size": 7.3}, "LAK against r²SCAN": {"on_each_member's_sign": {"agree": 2, "disagree": 0}, "on_each_pair's_order": {"agree": 1, "disagree": 0}, "mean_difference": -0.019, "mean_absolute_difference_as_percent_of_the_mean_size": 1.6, "mean_absolute_difference_in_changes_between_members_as_percent_of_their_mean_size": 0.4}}}, {"quantity": "the lattice's mean linear strain over the dopants' density, in Å³", "methods_and_checks": ["r²SCAN in VASP 6.6.1 (our patched build): the stress of an ordered supercell, relaxed at the undoped lattice, over the host's stiffness. Against measured lattices, for 17 dopants in Si, Ge, diamond, GaAs, GaSb and two oxides, the median error in the strain over the dopants' density was 0.25 Å³, or 9%, with every sign right, which passed our check. In those oxides, Nb's in SrTiO₃ was 1% too large, and Sn's in In₂O₃ 37% too small. It has no layered host."], "members": [{"member": "3.12% of the Zn sites (7.7×10²⁰ cm⁻³)", "note": "It takes the site Zn 4a, beside 6 O. In r²SCAN, TASK and LAK it has a moment.", "r²SCAN": 2.26}, {"member": "6.25% of the Zn sites (1.5×10²¹ cm⁻³)", "note": "It takes the site Zn 4a, beside 6 O. In HSE06, r²SCAN, TASK and LAK it has a moment. In HSE06, r²SCAN, TASK and LAK its effect on the Fermi level is uncertain. In TASK it mixes so much with the band that its mass is rough.", "r²SCAN": 2.2}, {"member": "12.5% of the Zn sites (3.1×10²¹ cm⁻³)", "note": "It takes the site Zn 4a, beside 6 O. In HSE06, r²SCAN, TASK and LAK it has a moment. In TASK and LAK its own states pin the Fermi level, so its carriers are a rough estimate, which is very sensitive to its bonds and the k-mesh. In HSE06, r²SCAN, TASK and LAK its effect on the Fermi level is uncertain. In HSE06, r²SCAN, TASK and LAK a band edge isn't well defined. In r²SCAN it mixes so much with the band that its mass is rough.", "r²SCAN": 2.11}]}]}